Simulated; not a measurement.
{"material": "amorphous Mg₀.₇Zn₀.₃O₁ on GaN", "family": "amorphous insulators on GaN and silicon carbide", "design": {"channel": "GaN", "host": "Mg", "guest": "Zn", "share": 0.3, "nitrogen": 0}, "what": "one cell of amorphous Mg₀.₇Zn₀.₃O₁", "formula": "Mg47Zn20O67", "method": "Quenched from the melt with the learned potential PET-MAD, which also gave the vibrations, and relaxed with its cell in r²SCAN (our DFT code). The gap with vibrations is from one snapshot, so its difference from the gap at rest is noisy. A gap is at Γ. It passes over one filled level for every 20 anions, and up to as many empty ones that are spread over fewer than ten atoms. The optical permittivity is from r²SCAN in VASP.", "check_against_measurements": {"summary": "Barriers for holes were compared with 18 photoemission values from three groups, mostly of simple oxides on GaN. A change of insulator within one group's values was 0.63 eV off, against 1.03 eV for predicting no change, but among the metal oxides alone it was hardly better than predicting no change. Barriers for electrons failed the same check (1.6 eV off, no better than no change), and oxynitrides, the interface's own dipole and the other properties are unchecked.", "properties": {"barrier for holes": {"bar": "missed, with an error in a change of 0.63 eV, where 0.5 was allowed and predicting no change gives 1.03", "least_change_taken_as_resolved": "0.65 eV"}}, "failed": {"barrier for electrons": "an error in a change of 1.63 eV, against a bar of 0.50 and 1.60 for predicting no change"}}, "known_limit": "Against 12 measured cases on GaN and SiC, ten of this method's conduction edges were within about 0.8 eV, as often high as low. MgO's was about 3 eV too low, and that of an oxide of Al and Ti 1.5 eV too high. So a change in the barrier for electrons between insulators was no better than predicting none.", "caveats": ["By our own rule, a cell is partly crystallised if its cations' strongest Bragg peak is over half a perfect crystal's. Glassy ones have 0.15 to 0.4 of it, and some lie between.", "The hybrid's gaps of these glasses can miss those of real films by about 2 eV either way. Silica's is 9.9 eV against a measured 8.9 (Afanas'ev and Stesmans, 2000), and MgO's barriers on GaN are 2.3 eV for holes and 0.1 for electrons, against a measured 1.2 and 2.8 (Supardan and colleagues, 2019)."], "quench_ps": 15.0, "partly_crystallised": false, "density_g_cm3": 3.773, "optical_permittivity_zz": 3.295, "gap_ev": {"r2scan": 2.531, "hse06": 3.601, "dielectric_dependent_pbe0": 4.836, "dielectric_dependent_pbe0_with_vibrations": 4.499}, "cations": {"Mg": {"anions_around": 4.532, "median_bond_angstrom": 2.017}, "Zn": {"anions_around": 4.1, "median_bond_angstrom": 1.994}}, "largest_force_left_ev_angstrom": 0.032, "structure_from_learned_potential": {"lattice_angstrom": [[11.584, 0.0, 0.0], [0.0, 11.584, 0.0], [0.0, 0.0, 11.584]], "sites_fractional": [["O", 0.2319, 0.7487, 0.345], ["O", 0.5493, 0.0504, 0.4271], ["O", 0.9184, 0.3832, 0.0834], ["Zn", 0.3898, 0.8793, 0.8757], ["O", 0.0043, 0.2428, 0.3096], ["Mg", 0.4364, 0.4089, 0.9156], ["Mg", 0.6819, 0.4797, 0.6259], ["Zn", 0.8038, 0.883, 0.6718], ["Zn", 0.484, 0.3115, 0.6599], ["Zn", 0.9273, 0.6062, 0.9605], ["O", 0.8551, 0.6421, 0.1177], ["Mg", 0.3001, 0.7647, 0.183], ["Mg", 0.6412, 0.0907, 0.2874], ["O", 0.4017, 0.727, 0.6263], ["Mg", 0.4501, 0.9981, 0.6084], ["Mg", 0.6367, 0.6881, 0.9279], ["O", 0.1726, 0.8946, 0.6979], ["Mg", 0.6029, 0.3011, 0.1312], ["O", 0.412, 0.4563, 0.6041], ["Mg", 0.7451, 0.7844, 0.1496], ["Mg", 0.4713, 0.1111, 0.0276], ["O", 0.6763, 0.5083, 0.4618], ["O", 0.7745, 0.8419, 0.5031], ["O", 0.304, 0.8114, 0.993], ["O", 0.9288, 0.7401, 0.6642], ["Mg", 0.6878, 0.9945, 0.5122], ["O", 0.0988, 0.9772, 0.9599], ["O", 0.8468, 0.47, 0.3008], ["Zn", 0.9892, 0.397, 0.249], ["O", 0.7257, 0.8158, 0.8184], ["O", 0.1261, 0.4973, 0.278], ["O", 0.1883, 0.3387, 0.4913], ["Mg", 0.7856, 0.4858, 0.1352], ["Zn", 0.3872, 0.2344, 0.2399], ["Mg", 0.7948, 0.6594, 0.7333], ["O", 0.4364, 0.9992, 0.7829], ["O", 0.6428, 0.6439, 0.6482], ["O", 0.9333, 0.9573, 0.7677], ["Zn", 0.7446, 0.2323, 0.548], ["Mg", 0.5316, 0.8901, 0.1293], ["Zn", 0.7321, 0.0228, 0.0576], ["Zn", 0.7997, 0.8913, 0.329], ["Mg", 0.8532, 0.2542, 0.9847], ["O", 0.0985, 0.1136, 0.4859], ["O", 0.4956, 0.6576, 0.391], ["Mg", 0.863, 0.489, 0.4764], ["Mg", 0.4895, 0.493, 0.4508], ["O", 0.3225, 0.1494, 0.3774], ["O", 0.7238, 0.7128, 0.3102], ["O", 0.8122, 0.0892, 0.5994], ["O", 0.6062, 0.932, 0.6479], ["O", 0.5189, 0.1533, 0.1802], ["Mg", 0.237, 0.3793, 0.3336], ["O", 0.8642, 0.1287, 0.0945], ["Mg", 0.4717, 0.1972, 0.4584], ["O", 0.5494, 0.534, 0.9382], ["Mg", 0.096, 0.8576, 0.2979], ["Mg", 0.1016, 0.2821, 0.7948], ["Mg", 0.0353, 0.8142, 0.7661], ["Zn", 0.0314, 0.2755, 0.4768], ["O", 0.8578, 0.5237, 0.6466], ["O", 0.6167, 0.4733, 0.1968], ["Mg", 0.9336, 0.7747, 0.4992], ["O", 0.1835, 0.3437, 0.9292], ["O", 0.7068, 0.361, 0.7446], ["O", 0.5963, 0.2979, 0.5217], ["Mg", 0.6129, 0.9694, 0.8238], ["O", 0.9353, 0.2531, 0.8252], ["O", 0.6739, 0.9396, 0.2109], ["Zn", 0.064, 0.3927, 0.0233], ["Mg", 0.692, 0.3989, 0.3377], ["Mg", 0.4391, 0.4723, 0.175], ["O", 0.9803, 0.7634, 0.9268], ["O", 0.9337, 0.8068, 0.2701], ["Mg", 0.8879, 0.3727, 0.7092], ["Mg", 0.8646, 0.1083, 0.761], ["O", 0.0365, 0.8972, 0.4592], ["Zn", 0.1725, 0.5847, 0.1438], ["O", 0.0905, 0.5584, 0.9944], ["Mg", 0.2405, 0.7389, 0.6713], ["O", 0.3999, 0.1686, 0.611], ["Mg", 0.1484, 0.7451, 0.9571], ["Zn", 0.133, 0.6248, 0.4023], ["Mg", 0.2392, 0.1825, 0.5539], ["Mg", 0.1508, 0.1401, 0.3022], ["Mg", 0.0264, 0.5914, 0.65], ["O", 0.0939, 0.4359, 0.7164], ["O", 0.379, 0.9174, 0.1986], ["O", 0.6954, 0.318, 0.9887], ["O", 0.7825, 0.5852, 0.8871], ["Zn", 0.1731, 0.9463, 0.5367], ["O", 0.7286, 0.0937, 0.8568], ["O", 0.3377, 0.9232, 0.4965], ["O", 0.9656, 0.6209, 0.4424], ["O", 0.1192, 0.0044, 0.2032], ["Mg", 0.9423, 0.0411, 0.4827], ["Mg", 0.4112, 0.6475, 0.9665], ["O", 0.5742, 0.985, 0.9945], ["Mg", 0.1747, 0.518, 0.8484], ["Mg", 0.8612, 0.8783, 0.8998], ["Zn", 0.4259, 0.5872, 0.7157], ["Mg", 0.3653, 0.7524, 0.4565], ["Zn", 0.5842, 0.644, 0.2431], ["O", 0.4943, 0.7481, 0.851], ["Mg", 0.2357, 0.9753, 0.0669], ["O", 0.4305, 0.3378, 0.0697], ["Mg", 0.3529, 0.145, 0.797], ["O", 0.1919, 0.1581, 0.7317], ["O", 0.7068, 0.2516, 0.2651], ["O", 0.1822, 0.6136, 0.5634], ["O", 0.8527, 0.8981, 0.0626], ["O", 0.8085, 0.0553, 0.3721], ["O", 0.3152, 0.1082, 0.9778], ["O", 0.3401, 0.5321, 0.8469], ["O", 0.143, 0.6774, 0.7916], ["O", 0.131, 0.7541, 0.1339], ["Mg", 0.9916, 0.0181, 0.0859], ["Mg", 0.8804, 0.6431, 0.2923], ["Mg", 0.6602, 0.6847, 0.4694], ["O", 0.8861, 0.3248, 0.5372], ["Mg", 0.6445, 0.2357, 0.8433], ["Zn", 0.3902, 0.992, 0.3488], ["O", 0.5914, 0.7334, 0.093], ["Zn", 0.8584, 0.1797, 0.2579], ["Zn", 0.2702, 0.2565, 0.0421], ["Zn", 0.13, 0.0215, 0.8062], ["O", 0.4093, 0.3955, 0.3296], ["O", 0.3444, 0.6035, 0.1255], ["O", 0.4773, 0.2679, 0.8251], ["O", 0.2223, 0.2679, 0.2014], ["Mg", 0.6842, 0.4539, 0.8893], ["Mg", 0.5544, 0.7767, 0.6957], ["Mg", 0.2308, 0.4566, 0.6013], ["Mg", 0.9672, 0.776, 0.1039]]}, "structure_after_r2scan": {"lattice_angstrom": [[11.351, -0.041, -0.047], [-0.041, 11.836, 0.291], [-0.047, 0.291, 11.546]], "sites_fractional": [["O", 0.235, 0.7554, 0.3411], ["O", 0.5476, 0.0505, 0.4256], ["O", 0.9278, 0.3866, 0.089], ["Zn", 0.3851, 0.8809, 0.8798], ["O", 0.0058, 0.2414, 0.3164], ["Mg", 0.435, 0.4036, 0.9035], ["Mg", 0.679, 0.48, 0.6282], ["Zn", 0.7972, 0.8775, 0.6723], ["Zn", 0.4854, 0.3045, 0.6478], ["Zn", 0.9379, 0.6013, 0.97], ["O", 0.8642, 0.6438, 0.1221], ["Mg", 0.2987, 0.7773, 0.1712], ["Mg", 0.6441, 0.0888, 0.2843], ["O", 0.4086, 0.733, 0.623], ["Mg", 0.448, 0.9991, 0.6056], ["Mg", 0.6419, 0.6825, 0.9363], ["O", 0.1752, 0.8932, 0.699], ["Mg", 0.6052, 0.2987, 0.1278], ["O", 0.4151, 0.4521, 0.5937], ["Mg", 0.7579, 0.7851, 0.1587], ["Mg", 0.4485, 0.0582, 0.0774], ["O", 0.6724, 0.5097, 0.4632], ["O", 0.7678, 0.8404, 0.5056], ["O", 0.2782, 0.8404, 0.994], ["O", 0.9302, 0.7344, 0.6656], ["Mg", 0.689, 0.9984, 0.5126], ["O", 0.0689, 0.015, 0.9486], ["O", 0.8484, 0.4725, 0.3075], ["Zn", 0.9871, 0.3967, 0.2587], ["O", 0.7273, 0.8014, 0.8191], ["O", 0.1258, 0.5016, 0.2898], ["O", 0.1892, 0.3387, 0.4972], ["Mg", 0.7925, 0.4897, 0.1395], ["Zn", 0.3878, 0.2561, 0.2247], ["Mg", 0.7958, 0.6528, 0.7396], ["O", 0.4314, 0.9998, 0.7792], ["O", 0.6293, 0.6342, 0.6609], ["O", 0.9302, 0.9527, 0.7565], ["Zn", 0.7444, 0.2354, 0.5465], ["Mg", 0.544, 0.8677, 0.1335], ["Zn", 0.7254, 0.0243, 0.047], ["Zn", 0.8002, 0.8937, 0.3323], ["Mg", 0.8622, 0.2635, 0.9919], ["O", 0.0994, 0.1123, 0.499], ["O", 0.4939, 0.6589, 0.3888], ["Mg", 0.8612, 0.4921, 0.479], ["Mg", 0.4861, 0.4931, 0.4405], ["O", 0.3199, 0.1567, 0.3502], ["O", 0.7314, 0.7087, 0.3185], ["O", 0.8116, 0.0955, 0.5987], ["O", 0.6092, 0.9327, 0.6536], ["O", 0.5178, 0.1583, 0.1817], ["Mg", 0.2343, 0.378, 0.3352], ["O", 0.8519, 0.1317, 0.0994], ["Mg", 0.4695, 0.1955, 0.4446], ["O", 0.55, 0.529, 0.9366], ["Mg", 0.0951, 0.8617, 0.2984], ["Mg", 0.1002, 0.2805, 0.8057], ["Mg", 0.0379, 0.8069, 0.7652], ["Zn", 0.0297, 0.2713, 0.483], ["O", 0.8526, 0.5243, 0.6479], ["O", 0.6209, 0.4735, 0.1975], ["Mg", 0.9309, 0.775, 0.5005], ["O", 0.1885, 0.348, 0.9281], ["O", 0.7023, 0.3584, 0.744], ["O", 0.5958, 0.2965, 0.5033], ["Mg", 0.6028, 0.9702, 0.8274], ["O", 0.9304, 0.2501, 0.8276], ["O", 0.6756, 0.9371, 0.2139], ["Zn", 0.0957, 0.3872, 0.0605], ["Mg", 0.689, 0.3936, 0.3454], ["Mg", 0.4452, 0.4835, 0.1608], ["O", 0.9856, 0.7643, 0.9283], ["O", 0.931, 0.811, 0.2653], ["Mg", 0.8914, 0.3738, 0.7104], ["Mg", 0.8627, 0.1061, 0.7641], ["O", 0.0338, 0.8995, 0.4572], ["Zn", 0.1776, 0.587, 0.1543], ["O", 0.1026, 0.5526, 0.0019], ["Mg", 0.2471, 0.736, 0.6751], ["O", 0.4006, 0.1664, 0.5983], ["Mg", 0.1527, 0.7273, 0.9614], ["Zn", 0.1399, 0.6284, 0.4045], ["Mg", 0.2332, 0.1873, 0.5705], ["Mg", 0.1496, 0.1455, 0.287], ["Mg", 0.0246, 0.5898, 0.6433], ["O", 0.087, 0.435, 0.7174], ["O", 0.3943, 0.9242, 0.1932], ["O", 0.6972, 0.3133, 0.9865], ["O", 0.7904, 0.5758, 0.8964], ["Zn", 0.1736, 0.9501, 0.5352], ["O", 0.7233, 0.086, 0.8605], ["O", 0.3373, 0.9264, 0.4897], ["O", 0.969, 0.6243, 0.4499], ["O", 0.1148, 0.0079, 0.1961], ["Mg", 0.9424, 0.0409, 0.4876], ["Mg", 0.411, 0.6294, 0.944], ["O", 0.5642, 0.9722, 0.9981], ["Mg", 0.1743, 0.511, 0.8492], ["Mg", 0.8629, 0.8757, 0.8964], ["Zn", 0.4431, 0.5818, 0.6908], ["Mg", 0.3685, 0.7586, 0.4535], ["Zn", 0.5964, 0.6352, 0.2491], ["O", 0.491, 0.7544, 0.8625], ["Mg", 0.2072, 0.9859, 0.0445], ["O", 0.4284, 0.3485, 0.0692], ["Mg", 0.3551, 0.1412, 0.8092], ["O", 0.1928, 0.1632, 0.7394], ["O", 0.707, 0.2539, 0.2687], ["O", 0.1887, 0.6142, 0.5674], ["O", 0.8498, 0.9002, 0.0564], ["O", 0.8087, 0.0525, 0.3735], ["O", 0.3169, 0.1074, 0.9845], ["O", 0.3443, 0.5267, 0.8227], ["O", 0.1494, 0.6744, 0.7978], ["O", 0.1293, 0.7476, 0.137], ["Mg", 0.9743, 0.0224, 0.086], ["Mg", 0.8894, 0.6432, 0.2951], ["Mg", 0.6555, 0.6838, 0.4714], ["O", 0.887, 0.3305, 0.5407], ["Mg", 0.6422, 0.2314, 0.8492], ["Zn", 0.3918, 0.9987, 0.3424], ["O", 0.6083, 0.7241, 0.0987], ["Zn", 0.8581, 0.1823, 0.2599], ["Zn", 0.2815, 0.2539, 0.0325], ["Zn", 0.1172, 0.0195, 0.7915], ["O", 0.4058, 0.4032, 0.3178], ["O", 0.3465, 0.6156, 0.1087], ["O", 0.4735, 0.2688, 0.8162], ["O", 0.2015, 0.2919, 0.1822], ["Mg", 0.6867, 0.4497, 0.8879], ["Mg", 0.5571, 0.7774, 0.7058], ["Mg", 0.2317, 0.4556, 0.6052], ["Mg", 0.97, 0.78, 0.1001]]}, "run_times": ["r²SCAN and HSE06 on the channel's crystal in our DFT code (4 atoms): 11 s on 16 vCPUs (Intel Xeon).", "melt, quench and vibrations of the glass with PET-MAD, 6 runs (134 atoms): 1,237 to 2,150 s each on 4 vCPUs (AMD EPYC, Intel Xeon).", "r²SCAN relaxation of the glass in our DFT code, 6 runs (134 atoms): 234 to 1,170 s each on 16 vCPUs (Intel Xeon).", "levels of the glass in our DFT code, once with HSE06 and twice with dielectric-dependent PBE0, 6 runs (134 atoms): 468 to 770 s each on 16 vCPUs (Intel Xeon).", "melt and quench of the insulator on the channel with PET-MAD, 10 runs (317 atoms): 595 to 2,212 s each on 16 vCPUs (AMD EPYC, Intel Xeon).", "r²SCAN relaxation of the stack in our DFT code, 10 runs (407 atoms): 299 to 1,074 s each on 16 vCPUs (Intel Xeon)."]}